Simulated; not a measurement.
{"formula": "NiF4", "space_group": "C2/m", "property": "magnetic ordering temperature, exchange couplings and magnons", "method": {"name": "r²SCAN+U+rVV10 (U = 2.4 eV on Ni) fit to collinear orders' energies, with a classical Monte Carlo", "program": "The DFT code and UppASD 6.0.2", "known_error": "On oxides and fluorides with a U it was mostly too low, and came within a quarter of the measured ordering temperature for 7 of 9 in our first test but only 1 of 11 in a second, where it gave 0.1 to 2 times the measured one, and it was far too high for a ferromagnetic iodide."}, "notes": ["These values belong to the calculated collinear order, which may well not be the real one, and another order would have others.", "The couplings are from the energies of collinear orders, with the relaxed crystal held. 20 runs were made, in cells of up to 20 atoms. The k-meshes have 36 to 100 points.", "The Curie–Weiss temperature is much rougher than an ordering temperature, and can have the wrong sign where couplings compete.", "A coupling's neighbours are the number of such pairs that an atom of its first site has, on average.", "With the same couplings, quantum spins S would have mean-field and Curie–Weiss temperatures (S + 1)/S times as large as these classical ones.", "With a U the couplings and magnons may still be too strong. Classical spins order too low, which can hide that in the temperature.", "The remaining notes are on the crystal's structure and ground state.", "In our tests on five chlorides and bromides, the gap in r²SCAN with a U was up to 1.5 eV too narrow. We have tested no fluoride, whose gap may be several eV too narrow.", "r²SCAN+U+rVV10 can choose the wrong magnetic order, or give one to a crystal that really has none."], "caution": "Some of these results are doubtful; see the notes after them.", "structure": {"cell": {"a": 5.3, "b": 3.057, "c": 7.712, "beta": 98.38}, "sites": [["Ni", "2a", 0, 0, 0], ["F", "4i", 0.3063, 0, 0.873], ["F", "4i", 0.4612, 0, 0.5832]], "relaxed_in": "r²SCAN+U+rVV10 (U = 2.4 eV on Ni)", "starting_structure": "a calculated one from the Alexandria database"}, "values": {"curie_temperature_K": 5.3, "mean_field_temperature_K": 14, "curie_weiss_temperature_K": 14, "model_keeps_the_order": true, "magnon_bandwidth_meV": 5.7, "mean_spins_with_what_they_induce_μB": {"Ni": 2.0}, "chief_couplings": [{"pair": "Ni–Ni", "distance_Å": 3.06, "neighbours": 2, "J_meV": 0.73}, {"pair": "Ni–Ni", "distance_Å": 3.06, "neighbours": 4, "J_meV": 0.67}, {"pair": "Ni–Ni", "distance_Å": 5.3, "neighbours": 6, "J_meV": 0.01}, {"pair": "Ni–Ni", "distance_Å": 6.12, "neighbours": 6, "J_meV": -0.08}]}, "ground_state": {"method": "r²SCAN+U+rVV10", "program": "dft", "energy_above_hull_meV_per_atom": 140, "magnetic_order": "ferromagnetic", "kind_of_order_is_decided_in_this_method": false}, "notes_on_the_results": {"notes": ["They are fitted to E = −Σ J e·e over pairs of unit vectors, so a positive J favours parallel spins. There are 7 couplings, out to 7.7 Å, which take in those of longer bonds. Of the couplings, 1 is too small to tell from none, and taken as none. The fit misses the energies by 0.00 meV per spin, where those energies span 2.8 meV per spin.", "All of one atom's couplings add up to: Ni +3.69 meV.", "In the model this order is stable against every small turn, so no spiral, canting or other order lies lower.", "In one direction its order has next to no stiffness, since its layers or chains are hardly coupled or since couplings cancel, and a lone layer or chain of such spins never quite orders. So the Monte Carlo's figure is only an estimate: the temperature at which the order spreads across the finite sample that was simulated, or across one of its layers. Whether and where the real crystal orders would depend on its anisotropy and on quantum fluctuations, which are left out.", "The magnons are from linear spin-wave theory without anisotropy, and some spins twist almost freely, at least in one direction, so no stiffness is given for the long waves.", "The remaining notes are on the crystal's structure and ground state.", "Another structure of this formula, one built by analogy in space group I4_1md, lies 77 meV per atom below the crystal.", "The magnetic order is undecided, since the lowest states are too close to rank with confidence."]}, "run_times": {"this_property": ["r²SCAN+U+rVV10 single point, 16 runs (spin-polarised): from 4 s (10 atoms, 90 k-points) to 23 s (20 atoms, 48 k-points) on 16 vCPUs, summing to 2.9 min.", "r²SCAN+U+rVV10 single point, 4 runs (10 atoms, spin-polarised): from 13 s (72 k-points) to 17 s (100 k-points) on 4 vCPUs (Intel Xeon), summing to 59 s.", "UppASD, classical Heisenberg Monte Carlo temperature scan with the model's ground state and spin waves (1 spin and 9 couplings per cell, supercells of some thousands of spins): 27 s on 16 vCPUs (AMD EPYC).", "Together these used 57 vCPU-minutes."]}}